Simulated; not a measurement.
{"formula": "RbF2", "space_group": "I4/mmm", "property": "magnetic ordering temperature, exchange couplings and magnons", "method": {"name": "r²SCAN linear response, with a classical Monte Carlo", "program": "The DFT code and UppASD 6.0.2", "known_error": "Our tests had too few crystals with such spins to give its error."}, "notes": ["These values belong to the calculated collinear order, which may well not be the real one, and another order would have others.", "The spins are turned slightly, with all the electrons free to relax, and the energy is mapped on E = −Σ J e·e over pairs of unit vectors, so a positive J favours parallel spins.", "The response is on a k-mesh of 192 points, with 72 empty bands and a smearing of 0.05 eV.", "The Curie–Weiss temperature is much rougher than an ordering temperature, and can have the wrong sign where couplings compete.", "With the same couplings, quantum spins S would have mean-field and Curie–Weiss temperatures (S + 1)/S times as large as these classical ones.", "The remaining notes are on the crystal's structure and ground state.", "Where the moments lie on non-metals, the gap in r²SCAN can be far narrower than a hybrid functional's.", "r²SCAN can choose the wrong magnetic order, or give one to a crystal that really has none."], "caution": "Some of these results are doubtful; see the notes after them.", "values": {"neel_temperature_K": null}, "structure": {"cell": {"a": 3.888, "c": 7.641}, "sites": [["Rb", "2a", 0, 0, 0], ["F", "4e", 0, 0, 0.3724]], "relaxed_in": "r²SCAN", "starting_structure": "a calculated one from the Alexandria database"}, "ground_state": {"method": "r²SCAN", "program": "dft", "energy_above_hull_meV_per_atom": 0, "magnetic_order": "antiferromagnetic", "kind_of_order_is_decided_in_this_method": false}, "notes_on_the_results": {"notes": ["None of the figures below is given as a value, since its spins lie on molecules or small clusters, whose atoms turn together, and the model takes each atom for a spin of its own.", "In this calculation it is an insulator. Its spins are F 0.50 μB, with what they induce around them.", "The chief couplings in meV, each with the first atom's number of such neighbours and how their spins lie: F–F +364.6 (1 at 1.95 Å, parallel), +0.34 (4 at 3.33 Å, half opposed), −0.02 (4 at 3.89 Å, half opposed), −0.10 (4 at 4.71 Å, parallel), −0.06 (4 at 4.71 Å, opposed).", "All of one atom's couplings add up to: F +365 meV. In such a sum each counts as positive where it favours this order. The model fades them out between 7 and 14 Å, and each sum is of the faded ones, though the chief couplings are given whole. In the model, parallel spins lie 0.25 meV per spin above this order, with the structure held.", "In the model this order is stable against every small turn, so no spiral, canting or other order lies lower.", "In a classical Monte Carlo (UppASD) it is disordered even at a twenty-fifth of the 1410 K of mean field, so no ordering temperature or magnons are given. Its couplings of over a twentieth of the strongest join the spins only into small groups. The Curie–Weiss temperature is +1410 K for these classical spins.", "The remaining notes are on the crystal's structure and ground state.", "The magnetic order is undecided, since the lowest states are too close to rank with confidence.", "The gap depends on the order: in r²SCAN and on the same k-points, another state, with a net moment of 1.0 μB per formula unit, has a gap that is 0.14 eV narrower."]}, "run_times": {"this_property": ["r²SCAN single point (6 atoms, 128 k-points, spin-polarised, light settings): 5 s on 4 vCPUs (AMD EPYC).", "r²SCAN single point with exchange couplings (6 atoms, 192 k-points, spin-polarised): 4.5 min on 4 vCPUs (Intel Xeon).", "UppASD, classical Heisenberg Monte Carlo temperature scan with the model's ground state and spin waves (4 spins and 772 couplings per cell, supercells of some thousands of spins): 5 s on 16 vCPUs (Intel Xeon).", "Together these used 20 vCPU-minutes."]}}